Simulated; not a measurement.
{"formula": "HgGa2Se4", "space_group": "I-4", "property": "the band gap as a Kohn–Sham gap plus an explicit derivative discontinuity", "method": {"name": "the GLLB-SC potential, starting from the crystal as relaxed in r²SCAN+rVV10", "program": "GPAW 26.7.0", "run_in": "GLLB-SC", "in_general": "Kuisma and colleagues' potential (2010) models exact exchange, and jumps when an electron is added. It runs self-consistently on the ground state's structure, in any antiferromagnetic order, without spin–orbit coupling. Against measured gaps (Tran and Blaha's list, 2017), at measured cells, ours err by 0.35 eV without bias for 29 common s–p semiconductors. They average 0.8 eV too high for 19 wide-gap insulators, and 0.9 too low for four copper(I) compounds. GPAW gives the levels and the discontinuity, and our own scripts find the band edges. Any check in JDFTx uses pseudopotentials from an atomic solver of our own, since it can't read GPAW's files."}, "values": {"band_gap_in_GLLB-SC_in_eV": 1.81, "excess_of_the_least_direct_gap_over_the_band_gap_in_GLLB-SC_in_eV": 0}, "structure": {"cell": {"a": 5.756, "c": 10.782}, "sites": [["Hg", "2a", 0, 0, 0], ["Ga", "2b", 0, 0, 0.5], ["Ga", "2c", 0, 0.5, 0.25], ["Se", "8g", 0.2227, 0.24, 0.64]], "relaxed_in": "r²SCAN+rVV10", "starting_structure": "a calculated one from the Materials Project"}, "notes_on_the_results": {"notes": ["Band gap in GLLB-SC, by GPAW, on the structure that r²SCAN+rVV10 gave: 1.81 eV, direct, at Γ.", "The Kohn–Sham levels lie 1.27 eV apart, and the derivative discontinuity raises the empty ones by 0.54 eV.", "We made the PAW file for Hg afresh with GPAW's generator, in GLLB-SC, on a finer radial grid than the supplied one's and with a smaller sphere and a weaker filter on the projectors. In GLLB-SC it's untested against an all-electron program.", "Band gap in r²SCAN+rVV10 itself, by our DFT code in the ground state: 1.41 eV, direct, at Γ."]}, "run_times": {"this_calculation": ["GPAW, GLLB-SC ground state and band-edge search, with the making of its PAW files (7 atoms, 4×4×4 k-mesh): 2.6 min on 4 vCPUs (AMD EPYC)."]}}